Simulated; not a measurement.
{"material": "amorphous La₅₄Al₄₆ oxide", "nominal_atomic_percent": {"Al": 18.4, "La": 21.6, "O": 60.0}, "how_its_cells_were_made": "The learned potential PET-MAD-S 1.6 cooled 6 melts of about 100 atoms (starting temperature 3500 to 3700 K) at 77 to 82 K/ps, with its pressure corrected to DFT's, to 45% of their starting temperature, and then to 300 K in a few ps. VASP, in r²SCAN+rVV10 without spin, then relaxed each glass's atoms and volume at 0 K. Springs kept the hot anions from pairing. So fast a quench leaves more disorder than a real glass has, and the composition may really crystallise or unmix.", "cells": 6, "density": {"method": "The volume that VASP's r²SCAN+rVV10 gave after the learned potential's quench.", "known_error": "It was 4% from the measured density (root mean square) in 45 oxide glasses and dense films.", "g_per_cm3": 5.09}, "thermal_conductivity": {"method": "Calculated by the harmonic theory of Allen and Feldman, in r²SCAN+rVV10 without spin, by our plane-wave PAW DFT code. That relaxed each cell's atoms again at its volume, to 0.003 eV/Å, and found its force constants by perturbation theory, at 500 eV and Γ. They were interpolated to 4×4×4 wavevectors, with the long-ranged forces of the Born charges. A mode's diffusivity sums its couplings to the others by the heat flux, and we gave that sum's delta function a Gaussian's standard deviation of 1 to 1.1 meV, which is four spacings of the lower half of the modes. The modes have Bose–Einstein statistics, and the structure is frozen at every temperature. Anharmonicity, the long free paths of sound waves, any electrons' heat and a film's interfaces are left out.", "known_error": "It usually reads low, and it failed its check on films. For about 55 bulk oxide glasses at room temperature, it gave a median 0.8 of the measured value, and 0.65 to 1.1 for eight in ten. About a quarter of those were measured as diffusivities, which we multiplied by our own heat capacities. For 19 oxide and nitride films the median was 0.8 too, but that range was 0.5 to 1.6, and it predicted the changes between one laboratory's films no better than assuming none. In–Zn and In–Ga–Zn oxides read 0.45 to 0.75, and no oxide of Hf or Zr could be checked. Other temperatures are nearly unchecked, and the cold values can be much lower still, as Si₃N₄'s was at 100 K.", "numerical_tests": "In tests on three to fourteen oxide cells each, other k-points, a higher cutoff or HSE06 moved the value at 300 K by under 2%. Twice the atoms moved Al₂O₃'s by 2%, and SiO₂'s by −1 ± 8%. VASP's force constants, with our own sum, agreed within 3% in two cells.", "cautions": ["Some of these results are doubtful; see the notes after them."], "at_300_k_w_per_m_k": 0.755, "its_standard_error_over_the_cells": 0.01, "by_cell_at_300_k_w_per_m_k": {"1": 0.723, "2": 0.781, "3": 0.71, "4": 0.759, "5": 0.749, "6": 0.806}, "thermal_diffusivity_at_300_k_mm2_per_s": 0.351, "by_temperature_w_per_m_k": {"100 K": 0.389, "150 K": 0.534, "200 K": 0.636, "250 K": 0.706, "300 K": 0.755, "400 K": 0.815, "500 K": 0.848, "600 K": 0.868}, "notes_on_the_results": {"cautions": ["In cell 5, some interpolated modes away from Γ are imaginary, and are left out."]}}, "minimum_thermal_conductivity": {"method": "Cahill and Pohl's formula, for comparison, with the speeds of sound from Voigt's averages of VASP's r²SCAN+rVV10 elastic constants. For those a learned potential proposed how the ions follow a strain.", "known_error": "For about 75 oxides and nitrides, the value at 300 K was a median 1.0 times the measured one, and 0.7 to 1.6 for eight in ten. Such cells' Young's moduli average about a fifth under the measured ones, so the speeds are probably a tenth low.", "longitudinal_and_transverse_speeds_km_per_s": [5.06, 2.61], "at_300_k_w_per_m_k": 0.87, "at_high_temperature_w_per_m_k": 0.96}, "thermodynamics": {"method": "Our harmonic sums over the same r²SCAN+rVV10 modes of our DFT code, at constant volume.", "known_error": "They weren't checked against measurements. They leave out anharmonicity, expansion, the glass transition and the configurational entropy.", "heat_capacity_j_per_g_k": {"100 K": 0.187, "150 K": 0.273, "200 K": 0.337, "250 K": 0.386, "300 K": 0.422, "400 K": 0.469, "500 K": 0.497, "600 K": 0.514}, "vibrational_entropy_at_300_k_j_per_k_and_mole_of_atoms": 20.9, "zero_point_energy_mev_per_atom": 68.0}, "vibrations": {"method": "Our sums over the same harmonic r²SCAN+rVV10 modes and Allen–Feldman diffusivities of our DFT code, with the cells pooled. A participation ratio is 1 where all atoms share a mode's energy equally.", "known_error": "They weren't checked against measurements. In four cells of various glasses, VASP's wavenumbers agreed within about 5 cm⁻¹ (root mean square). So small a cell describes the lowest band poorly, and overstates a localised mode's participation ratio.", "columns": ["per cent of the modes", "their mean diffusivity in mm²/s", "per cent of the conductivity at 300 K", "their mean participation ratio at Γ", "per cent of the infrared intensity at Γ, by the Born charges of every cell"], "by_wavenumber_per_cm": {"0 to 50": [2.2, 0.781, 6.3, 0.15, 0.2], "50 to 100": [8.9, 0.474, 15.7, 0.21, 1.5], "100 to 150": [10.1, 0.392, 14.5, 0.28, 4.5], "150 to 200": [9.2, 0.333, 10.9, 0.39, 7.8], "200 to 250": [8.3, 0.302, 8.6, 0.43, 8.4], "250 to 300": [8.4, 0.328, 9.0, 0.4, 9.0], "300 to 350": [8.1, 0.36, 9.0, 0.38, 9.4], "350 to 400": [7.1, 0.375, 7.7, 0.4, 7.4], "400 to 450": [6.1, 0.382, 6.3, 0.41, 7.4], "450 to 500": [4.9, 0.36, 4.4, 0.38, 4.0], "500 to 550": [3.8, 0.239, 2.1, 0.29, 3.0], "550 to 600": [3.1, 0.172, 1.1, 0.24, 2.9], "600 to 650": [3.0, 0.154, 0.9, 0.17, 4.8], "650 to 700": [3.4, 0.131, 0.8, 0.15, 6.6], "700 to 750": [4.4, 0.151, 1.0, 0.15, 7.3], "750 to 800": [3.9, 0.179, 0.9, 0.16, 6.9], "800 to 850": [2.9, 0.172, 0.6, 0.12, 5.2], "850 to 900": [1.3, 0.165, 0.2, 0.06, 2.2], "900 to 950": [0.9, 0.065, 0.1, 0.04, 1.2], "950 to 1000": [0.1, 0.048, 0.0, 0.02, 0.3]}}, "dielectric_response": {"method": "Perturbation theory in r²SCAN+rVV10 by our DFT code, on a shifted 2×2×2 mesh, with the ions' part from the harmonic modes at Γ. One soft mode can dominate that part in a cell, so these are medians over every cell.", "known_error": "These weren't themselves checked against measurements. In 356 oxide cells both constants were a median 2% above those of a method in VASP, whose static constant erred by about 25% against measured oxides. That one was 1.6 to 1.8 times too high for five of nine films with much La or Zr, and only 0.4 to 0.6 of the four highest measured constants, those of Nb₂O₅, SrTa₂O₆, LaLuO₃ and a bismuth borate.", "electronic_dielectric_constant": 3.63, "static_dielectric_constant": 17.9, "mean_born_charges_e": {"Al": 2.66, "La": 3.98, "O": -2.24}}, "run_times": ["r²SCAN+rVV10 relaxation, perturbation theory with a field and Allen–Feldman sums in our DFT code, 6 runs (100 atoms): 499 to 608 s each on 16 vCPUs (AMD EPYC)."]}